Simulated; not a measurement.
{"formula": "Ti5NbIn4", "space_group": "P4/mmm", "property": "orbital make-up of the electronic states", "method": {"name": "r²SCAN, with Löwdin's projections of the states", "program": "our DFT code", "known_error": "In our tests on 61 crystals, our DFT code and VASP agreed within 0.05 eV on a centre and 1 point on a share nine times in ten, but another choice of orbitals often changes a share by 10 to 60% of itself, and typically moves a centre by 0.1 eV, or by 0.3 for an early metal's d and 0.7 for a metal's p."}, "notes": ["Our DFT code projects the states on free atoms' orbitals, made orthogonal by Löwdin's method, and our own script averages over energy, so counts and shares are approximate.", "A shell's centre is the mean energy of the middle 80% of its filled states, over all its element's atoms, and its marks are the means around their 10% and 90% points. Its count includes its share of the bonds, so a formally empty shell has one too.", "Energies are from the Fermi level, and states are counted down to −17 eV. A shell may have gaps between its marks, so its centre is a mean and needn't be a level. Weight in a distant band can pull a mark far out, and the centre too.", "Densities of states are of both spins, and are converged to about 5%, except beside narrow peaks and in dips. Those at the Fermi level are averaged over about 0.1 eV, so beside a steep edge they take in its tail.", "The rest of the states lies in shells that aren't named, such as most elements' outer s, or in no orbital, as between the atoms. Most metals' empty p shells aren't projected on, so their neighbours' counts and shares take in part of that weight.", "These states are calculated without spin–orbit coupling, which would split In 5p.", "The remaining notes are on the crystal's structure and ground state.", "r²SCAN can give a metal moments that are too large, or that the real one lacks, and can choose the wrong order."], "caution": "The crystal's structure or ground state is in some doubt; see the notes after the results.", "structure": {"cell": {"a": 3.473, "c": 15.735}, "sites": [["Ti", "1a", 0, 0, 0], ["Ti", "2g", 0, 0, 0.1978], ["Ti", "2g", 0, 0, 0.408], ["Nb", "1d", 0.5, 0.5, 0.5], ["In", "2h", 0.5, 0.5, 0.0995], ["In", "2h", 0.5, 0.5, 0.3044]], "relaxed_in": "r²SCAN", "starting_structure": "a calculated one from the Alexandria database"}, "values": {"filled_shells": {"Ti 3d": {"electrons_per_atom": 2.9, "centre_eV": -1.26, "lower_mark_eV": -3.7, "upper_mark_eV": -0.3}, "Nb 4d": {"electrons_per_atom": 4.4, "centre_eV": -1.26, "lower_mark_eV": -2.8, "upper_mark_eV": -0.3}, "In 5s": {"electrons_per_atom": 1.1, "centre_eV": -6.22, "lower_mark_eV": -8.4, "upper_mark_eV": -3.0}, "In 5p": {"electrons_per_atom": 2.4, "centre_eV": -2.91, "lower_mark_eV": -6.6, "upper_mark_eV": -0.8}}, "states_at_the_fermi_level_per_eV_per_atom": 0.59, "mean_states_per_eV_per_atom_in_ranges_from_the_fermi_level": {"−1.5 to 0 eV": 1.01, "−0.3 to 0 eV": 0.79, "0 to 0.3 eV": 0.49, "0 to 1.5 eV": 1.01}, "shares_at_the_fermi_level_percent": {"Ti 3d": 70, "Nb 4d": 14, "In 5p": 12, "In 5s": 1, "the rest": 4}, "states_at_the_fermi_level_per_eV_per_atom_of_its_element": {"Ti 3d": 0.82, "Nb 4d": 0.85, "In 5s": 0.009, "In 5p": 0.17}}, "ground_state": {"method": "r²SCAN", "program": "our DFT code", "energy_above_hull_meV_per_atom": 72, "magnetic_order": "ferrimagnetic"}, "notes_on_the_results": {"notes": ["Within 1.5 eV of the Fermi level the density of states, per eV and atom and averaged over about 0.1 eV, is highest (1.39) at −0.65 eV. It stays above half of that from −1.33 to −0.08 eV. Within 1.5 eV of the Fermi level it is lowest (0.45) at +0.15 eV.", "The remaining notes are on the crystal's structure and ground state.", "Started from a learned potential's guess instead, DFT relaxes the crystal into another form, with space group P4/mmm and 19.02 Å³ per atom, which is 10 meV per atom lower, and which the energy above the hull doesn't count.", "Against the structure on which the magnetic orders were first compared, the lowest one's relaxation strains the crystal by up to 2.8%."]}, "run_times": {"this_property": ["Our DFT code, r²SCAN single point with density of states (10 atoms, 300 k-points, 1,805-point k-mesh for the density of states, spin-polarised): 31 s on 16 vCPUs (AMD EPYC)."]}}